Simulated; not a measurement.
{"subject": "Segregation of Sn in place of Al to the (101)[010] symmetric tilt boundary of CuAl2 (θ phase)", "series": ["Guests in place of Al at the (101)[010] symmetric tilt boundary of CuAl2 (θ phase), in which the guest changes", "Sn in place of Al at the grain boundaries of CuAl2 (θ phase), in which the boundary changes"], "method": "Plane-wave PAW r²SCAN, at a cutoff of 450 eV, with no spin–orbit coupling, zero-point energy or entropy. The periodic cell has 168 sites and one guest for every 0.92 nm² of the boundary, 9.8 Å from its images. Its size is fixed, and its second boundary, whose atoms are held, is 13.3 Å away. The learned potential PET-MAD proposed forms at the boundary from 42 starts. r²SCAN relaxed 5 of those forms, mostly the likeliest to be lowest. The perfect crystal, in a cell of 96 sites, was searched likewise. Throughout, the perfect crystal included, the guest replaces one Al atom. It may prefer another sort of site, which isn't compared here. A guest beside a vacancy wasn't tried, and a large one may lie lower there. Relaxations ran to 0.015 eV/Å, looser than the program's default, on 4 k-points with a Gaussian smearing of 0.25 eV. Each energy is a single point on 23 k-points, at a smearing of 0.15 eV, with a search for lower electronic states, extrapolated to no smearing. In those the program solves a few k-points and interpolates to the rest, which isn't its default, and the search's trials take a coarser mesh. The other cells' meshes are about as dense. The other methods are such single points on r²SCAN's lowest structures, scaled to their own volume of CuAl2: PBEsol (360 eV, lengths × 1.0011) and RPBE (360 eV, lengths × 1.0199). Neighbours are an element's atoms up to 1.25 times as far as its nearest. A Bader charge is left out where the program warned that the basins are ill-defined. A segregation energy is a form's energy less that of the guest's lowest form in the perfect crystal, so a negative one means that the boundary binds it. Whether the guest would dissolve or precipitate isn't tested.", "known_errors": "In our tests on 6 cases in conducting compounds, twice the area moved the lowest segregation energy by 0.03 eV on average (3% of the mean size, and at most 0.05 eV), and the change in the work of separation by 0.02 eV on average (2% of the mean size, and at most 0.03 eV). Harder searches on other potentials found a form over 0.05 eV lower, in the bulk or at the boundary, in 1 of 20 random cases, and on the faces in 1 of 20. The wider cells were of NiAl, RuAl and TiN, the searches were in those, ZrN and TaN, and neither had a silicide or an antisite.", "lab_check": "Too few measurements could be compared to pass or fail our segregation energies in conducting compounds. Against the only one, a loosely measured free energy in NiAl, r²SCAN bound the guest too strongly, by 438% of the measured size.", "clean_boundary": {"method": "r²SCAN", "crystal": "θ phase", "disorientation_deg": 77.37, "energy_J_m2": 0.232, "excess_volume_A": 0.16, "work_of_separation_J_m2": 2.21, "roomiest_hole_radius_A": 1.97, "roomiest_hole_radius_in_the_bulk_A": 1.85, "repeat_in_coincidence_cells": 1, "found_by": "A search of 2,770 trials on interatomic potentials, ranked by the learned PET-MAD, varied the grains' slide, the boundary's number of atoms and its repeat, at the crystal's composition. r²SCAN relaxed the lowest candidates, and this is the lowest of those that ended soundly, or the simplest that ties with it. Another form lies within 3% of its energy."}, "in_the_perfect_crystal": [{"form": "in place of Al", "r²SCAN": {"site_without_the_guest": {"neighbours": "4 Cu at a mean 2.56 Å and 11 Al at a mean 3.04 Å", "Voronoi_volume_A3": 15.6}, "guest_to_neighbours_A": {"Cu": [2.65, 2.65, 2.65, 2.65], "Al": [2.74, 2.98, 2.98, 3.08, 3.08, 3.08, 3.08, 3.21, 3.22, 3.33, 3.33]}, "guest_Voronoi_volume_A3": 16.8, "largest_move_of_the_host_A": 0.17, "guest_Bader_charge_e": -0.36}}], "at_the_boundary": [{"form": "in place of Al, on the plane (the roomiest site)", "such_places_per_nm2": 4.34, "r²SCAN": {"site_without_the_guest": {"neighbours": "4 Cu at a mean 2.61 Å and 13 Al at a mean 3.23 Å", "Voronoi_volume_A3": 17.3}, "guest_to_neighbours_A": {"Cu": [2.56, 2.63, 2.82, 2.83], "Al": [2.96, 2.97, 3.15, 3.17, 3.18, 3.22, 3.26, 3.42, 3.43, 3.5, 3.51, 3.52, 3.54]}, "guest_Voronoi_volume_A3": 18.8, "largest_move_of_the_host_A": 0.33, "guest_Bader_charge_e": -0.17, "segregation_energy_eV": -0.38}}, {"form": "in place of Al, 1.6 Å from the plane", "such_places_per_nm2": 8.67, "r²SCAN": {"site_without_the_guest": {"neighbours": "4 Cu at a mean 2.58 Å and 11 Al at a mean 3.07 Å", "Voronoi_volume_A3": 16.3}, "guest_to_neighbours_A": {"Cu": [2.67, 2.69, 2.7, 2.72], "Al": [2.9, 3.06, 3.09, 3.09, 3.12, 3.13, 3.16, 3.18, 3.24, 3.4, 3.46]}, "guest_Voronoi_volume_A3": 18.1, "largest_move_of_the_host_A": 0.34, "segregation_energy_eV": -0.1}}, {"form": "in place of Al, 3.5 Å from the plane", "such_places_per_nm2": 8.67, "r²SCAN": {"site_without_the_guest": {"neighbours": "4 Cu at a mean 2.54 Å and 10 Al at a mean 3.04 Å", "Voronoi_volume_A3": 15.7}, "guest_to_neighbours_A": {"Cu": [2.61, 2.64, 2.66, 2.67], "Al": [2.69, 2.95, 3.02, 3.11, 3.12, 3.13, 3.22, 3.27, 3.35, 3.36]}, "guest_Voronoi_volume_A3": 17.3, "largest_move_of_the_host_A": 0.22, "segregation_energy_eV": -0.07}}, {"form": "in place of Al, 2.4 Å from the plane", "such_places_per_nm2": 8.67, "r²SCAN": {"site_without_the_guest": {"neighbours": "4 Cu at a mean 2.59 Å and 9 Al at a mean 2.98 Å", "Voronoi_volume_A3": 15.8}, "guest_to_neighbours_A": {"Cu": [2.61, 2.68, 2.72, 2.77], "Al": [2.71, 2.79, 3.02, 3.04, 3.06, 3.15, 3.2, 3.23]}, "guest_Voronoi_volume_A3": 17.5, "largest_move_of_the_host_A": 0.23, "segregation_energy_eV": -0.01}}, {"form": "in place of Al, on the plane (the tightest site)", "such_places_per_nm2": 4.34, "r²SCAN": {"site_without_the_guest": {"neighbours": "4 Cu at a mean 2.48 Å and 9 Al at a mean 2.94 Å", "Voronoi_volume_A3": 14.5}, "guest_off_that_site_A": 0.34, "guest_to_neighbours_A": {"Cu": [2.52, 2.53, 2.55, 2.87], "Al": [2.82, 2.83, 2.84, 2.85, 2.86, 3.14, 3.33, 3.33, 3.43]}, "guest_Voronoi_volume_A3": 16.3, "largest_move_of_the_host_A": 0.26, "segregation_energy_eV": 0.46}}], "lowest_form": {"segregation_energy_eV": {"r²SCAN": -0.38, "PBEsol": -0.32, "RPBE": -0.33}, "agreement": "The methods agree on the sign. In r²SCAN, PBEsol and RPBE the boundary binds the guest. They span 0.06 eV, or 16% of the largest."}, "cohesion": {"method": "The cell is parted at the weakest cut that was found for the clean boundary (others may be as weak) by 13 Å of vacuum, with a dipole correction, and relaxed. The change in the work of separation is the guest's energy on the faces less that in its lowest form at the boundary (Rice and Wang's measure), so a positive one strengthens it and a negative one embrittles it. This is ideal brittle parting, with no plasticity, and it matters only as far as the guest gathers there. r²SCAN relaxed 3 of the potential's forms on the faces.", "lab_check": "Too few measurements could be compared to pass or fail our changes to cohesion in conducting compounds. r²SCAN had the right sign for 0 of 2 guests that mechanical tests find to strengthen NiAl's boundaries, or for 2 of 2 with the guest left where the cut finds it. No other compound was checked.", "with_the_guest_in_its_lowest_form_on_or_just_under_either_face": {"form": "in place of Al, 0.4 Å beyond the outermost plane of a face that ends in Al and Cu", "r²SCAN": {"site_without_the_guest": {"neighbours": "3 Cu at a mean 2.50 Å and 6 Al at a mean 3.11 Å"}, "guest_off_that_site_A": 0.37, "guest_to_neighbours_A": {"Cu": [2.57, 2.58, 2.89], "Al": [2.88, 2.96, 3.08]}, "largest_move_of_the_host_A": 0.13, "guest_Bader_charge_e": 0.06, "change_in_work_function_eV": -0.07, "segregation_energy_eV": -1.14}, "change_in_work_of_separation_eV_per_guest": {"r²SCAN": -0.76, "PBEsol": -0.62, "RPBE": -0.66}, "at_this_coverage": {"r²SCAN": {"J_m2": -0.13, "percent_of_the_clean_work": -6.0}}, "agreement": "The methods agree on the sign. In r²SCAN, PBEsol and RPBE it lowers the work of separation of the boundary. They span 0.14 eV, or 18% of the largest."}, "with_the_guest_left_where_that_cut_finds_it": {"form": "in place of Al, 0.2 Å beneath the outermost plane of a face that ends in Al and Cu", "r²SCAN": {"site_without_the_guest": {"neighbours": "3 Cu at a mean 2.53 Å and 7 Al at a mean 3.00 Å"}, "guest_off_that_site_A": 0.47, "guest_to_neighbours_A": {"Cu": [2.61, 2.61, 2.79], "Al": [2.88, 3.0, 3.2, 3.36, 3.4, 3.44, 3.44, 3.47]}, "largest_move_of_the_host_A": 0.6, "guest_Bader_charge_e": -0.12, "change_in_work_function_eV": -0.04, "segregation_energy_eV": -0.84}, "change_in_work_of_separation_eV_per_guest": {"r²SCAN": -0.47, "PBEsol": -0.43, "RPBE": -0.41}, "at_this_coverage": {"r²SCAN": {"J_m2": -0.08, "percent_of_the_clean_work": -3.7}}, "agreement": "The methods agree on the sign. In r²SCAN, PBEsol and RPBE it lowers the work of this parting, which isn't the easiest. They span 0.06 eV, or 13% of the largest."}}, "structure": {"about": "The lowest form at the boundary, relaxed in r²SCAN, in Å, from the guest outwards. The boundary is normal to z.", "cell": [[9.002, -3.842, 0.0], [6.001, 7.685, 0.0], [0.0, 0.0, 26.559]], "atoms": "Sn 0.00 0.00 0.00; Cu 0.94 -2.38 -0.01; Cu -2.14 1.53 -0.01; Cu -2.02 -0.03 1.97; Cu -2.02 -0.04 -1.98; Al 1.97 1.48 1.63; Al 1.97 1.49 -1.64; Al -0.28 3.14 -0.01; Al -1.16 -2.49 1.58; Al -1.16 -2.49 -1.59; Al -3.09 -0.92 -0.01; Al 3.07 -1.08 -0.01; Al 1.89 -1.57 2.39; Al 1.88 -1.57 -2.40; Al -1.14 2.28 2.40; Al -1.14 2.27 -2.41; Al 0.00 -0.07 3.52; Al 0.00 -0.07 -3.54; Cu 3.91 1.50 -0.01; Cu 0.97 3.81 1.94; Cu 0.98 3.81 -1.95; Cu 0.98 -3.87 1.97; Cu 4.00 -0.05 1.96; Cu 0.98 -3.87 -1.98; Cu 4.00 -0.05 -1.97; Cu 0.96 2.28 3.82; Cu 0.96 2.28 -3.83; Cu -2.04 -1.58 3.81; Cu -2.04 -1.58 -3.83; Al -4.10 1.39 1.63; Al -4.10 1.40 -1.64; Al 2.84 3.75 0.00; Al -0.07 -4.77 -0.01; Al 2.89 -3.92 0.01; Al -4.15 -1.57 2.37; Al -4.15 -1.57 -2.39; Al 0.01 -3.06 4.19; Al 0.01 -3.06 -4.20; Al 3.01 0.77 4.19; Al -2.99 0.77 4.20; Al -2.99 0.77 -4.22; Al 3.01 0.77 -4.21; Cu -5.09 -2.31 -0.01; Al -1.11 5.30 1.61; Al -1.11 5.31 -1.62; Cu 3.97 -1.57 3.84; Cu 3.97 -1.57 -3.85; Cu 0.96 0.78 5.71; Cu 0.96 0.78 -5.73; Al 4.87 2.26 2.37; Al 5.88 -0.05 0.01; Al 4.87 2.26 -2.39; Al 1.92 -1.57 5.38; Al -1.08 2.28 5.38; Al 1.92 -1.57 -5.39; Al -1.08 2.27 -5.39; Al 2.99 3.77 3.51; Al 2.99 3.78 -3.52; Al -3.01 3.78 3.52; Al -3.01 3.78 -3.54; Al -1.09 -0.73 6.05; Al -1.09 -0.73 -6.06; Al 0.00 4.62 4.18; Al 0.00 4.62 -4.20; Cu 0.96 -5.40 3.83; Cu 0.95 -5.40 -3.84; Cu -2.04 -3.07 5.70; Cu -2.04 -3.07 -5.72; Al -4.09 -1.57 5.37; Al -4.09 -1.58 -5.39; Al -6.01 -0.06 3.52; Al -6.01 -0.06 -3.54; Al 1.91 3.12 6.05; Al 1.91 3.12 -6.06; Cu -2.04 4.62 5.71; Al 4.92 2.27 5.38; Cu -2.04 4.62 -5.73; Al 4.91 2.27 -5.39; Cu -5.04 0.77 5.72; Cu -5.04 0.77 -5.73; Cu 0.96 -0.73 7.58; Cu 0.95 -0.73 -7.60; Al 1.92 -4.57 6.05; Al 1.91 -4.57 -6.07; Al 4.92 -0.73 6.06; Al 4.91 -0.72 -6.07; Al 0.00 -3.07 7.24; Al 3.00 0.77 7.24; Al -3.00 0.77 7.24; Al 0.00 -3.07 -7.26; Al 3.00 0.77 -7.26; Al -3.00 0.77 -7.26; Al 0.00 1.62 7.91; Al 0.00 1.62 -7.93; Cu -2.04 3.11 7.58; Cu -2.05 3.11 -7.60; Al 0.00 4.61 7.24; Al 0.00 4.61 -7.26; Al -3.00 -2.23 7.91; Al 3.00 -2.23 7.91; Al -3.00 -2.23 -7.93; Al 3.00 -2.22 -7.93; Cu 3.95 3.11 7.58; Cu 3.95 3.11 -7.60; Cu -5.05 -0.73 7.58; Cu -5.05 -0.73 -7.60; Al -1.09 -0.73 9.10; Al -1.09 -0.73 -9.12; Cu 0.95 -2.23 9.46; Cu 0.95 -2.22 -9.48; Al 1.91 3.11 9.10; Cu -2.05 1.62 9.46; Al 1.91 3.11 -9.12; Cu -2.05 1.62 -9.48; Al 1.92 0.11 9.77; Al 1.92 0.11 -9.79; Al 6.00 1.62 7.91; Al 6.00 1.62 -7.93; Al 1.91 -4.57 9.10; Al 4.91 -0.73 9.10; Al 1.91 -4.57 -9.12; Cu 3.95 1.62 9.46; Al 4.91 -0.73 -9.12; Cu 3.95 1.62 -9.48; Al -1.09 -3.73 9.77; Al -1.08 -3.73 -9.79; Al -4.08 0.11 9.77; Al -1.09 3.95 9.77; Al -4.08 0.11 -9.79; Al -1.08 3.95 -9.79; Cu -5.05 -2.23 9.46; Cu -5.05 -2.23 -9.48; Al 0.05 1.61 10.91; Al 0.05 1.62 -10.93; Cu -2.08 0.08 11.31; Al -2.95 -2.23 10.91; Cu -2.08 0.08 -11.34; Al -2.95 -2.23 -10.93; Al 3.05 -2.23 10.91; Al 3.05 -2.23 -10.93; Al 0.02 -1.36 11.70; Al 0.02 -1.36 -11.72; Cu 0.92 -3.76 11.31; Cu 3.92 0.08 11.31; Cu 0.92 -3.76 -11.34; Cu 3.92 0.08 -11.34; Cu 0.92 3.92 11.31; Cu 0.92 3.92 -11.34; Al -2.99 2.48 11.70; Al 3.02 2.48 11.70; Al -2.99 2.48 -11.72; Al 3.02 2.48 -11.72; Al 6.05 1.61 10.91; Al 6.05 1.62 -10.93; Al -5.99 -1.36 11.70; Al -5.99 -1.36 -11.72; Al -1.04 1.00 13.27; Al 2.03 0.13 13.27; Cu -2.01 -1.46 13.27; Cu 0.99 2.38 13.27; Al 1.96 -2.85 13.27; Al -0.97 -3.71 13.27; Al -3.97 0.13 13.27; Al -0.97 3.97 13.27; Cu 3.99 -1.46 13.27; Al -4.05 -2.85 13.27; Al 4.96 1.00 13.27; Cu 0.99 -5.30 13.27"}, "run_times": ["relaxations with the learned potential PET-MAD, which propose the guest's sites, 3 runs (96 to 168 atoms): 61 to 327 s each on 16 vCPUs (AMD EPYC).", "r²SCAN relaxation, 16 runs (96 to 168 atoms): 84 to 497 s each on 8 vCPUs (AMD EPYC, Intel Xeon).", "r²SCAN single point, with a search for lower electronic states, in the DFT code, 2 runs (96 atoms): 308 to 375 s each on 8 vCPUs (AMD EPYC).", "PBEsol stresses of the perfect crystal, for its lattice, in the DFT code (6 atoms): 51 s on 16 vCPUs (AMD EPYC).", "PBEsol single point, with a search for lower electronic states, in the DFT code, 2 runs (96 atoms): 158 to 229 s each on 8 vCPUs (AMD EPYC, Intel Xeon).", "RPBE stresses of the perfect crystal, for its lattice, in the DFT code (6 atoms): 49 s on 16 vCPUs (AMD EPYC).", "RPBE single point, with a search for lower electronic states, in the DFT code, 2 runs (96 atoms): 138 to 147 s each on 8 vCPUs (AMD EPYC).", "r²SCAN single point, with a search for lower electronic states, in the DFT code, 4 runs (168 atoms): 26 to 44 s each on one H200.", "r²SCAN single point, with a search for lower electronic states, in the DFT code, 5 runs (168 atoms): 567 to 686 s each on 16 vCPUs (AMD EPYC).", "PBEsol single point, with a search for lower electronic states, in the DFT code, 5 runs (168 atoms): 16 to 26 s each on one H200.", "RPBE single point, with a search for lower electronic states, in the DFT code, 5 runs (168 atoms): 18 to 35 s each on one H200."]}